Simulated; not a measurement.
{"formula": "BaSrGe2", "space_group": "Pmc2_1", "property": "optical response and colour of a metal", "method": {"name": "r²SCAN", "program": "dft", "known_error": "In our tests on 21 metals, its reflectance near 633 nm missed the measured one by 4 percentage points in the median, but by 19 to 28 in copper, TiN and AuAl₂, and in an earlier test by 38 in VN."}, "notes": ["The spectrum is that of independent particles, without local fields or spin–orbit coupling. The free electrons' damping isn't calculated, but taken as 0.1 eV. The transitions between bands are smeared by 0.1 eV, and their lifetimes, which would smooth peaks and dips, are left out.", "A reflectance is a flat surface's at normal incidence, and the colour is that of its mirror reflection in daylight. They and ε are means over polarisations. The film is free-standing and has that mean ε, and the sunlight is AM1.5G. The sphere is far smaller than the wavelength, and a value for a range is a mean over photon energy. The dip is the lowest clear local minimum from 390 to 750 nm, and its place is only rough.", "The lowest plasmon is taken as the first energy at which ε₁ rises through zero with an ε₂ under 2, or under 5 if that zero is sharp. The strongest peak of energy loss can lie far higher. Over 8 eV ε₁ often grazes zero, so the plasmon can be many eV wide, and another zero could have counted. Its energy hasn't been tested against measurement."], "structure": {"cell": {"a": 4.23, "b": 6.328, "c": 9.195}, "sites": [["Ba", "2a", 0, 0.1391, 0], ["Sr", "2b", 0.5, 0.3626, 0.3666], ["Ge", "2a", 0, 0.3745, 0.65], ["Ge", "2b", 0.5, 0.1441, 0.7098]], "relaxed_in": "r²SCAN", "starting_structure": "a calculated one from the Alexandria database"}, "values": {"unscreened_plasma_energy_of_free_electrons_eV": 1.85, "least_unscreened_plasma_energy_over_polarisations_eV": 1.37, "polarisation_of_plasmon_and_onset": "along a", "lowest_plasmon_eV": 11.12, "interband_onset_eV": null, "reflectance_percent": {"450 nm": 45, "550 nm": 41, "633 nm": 42, "650 nm": 41}, "permittivity_at_633_nm": {"ε1": 13, "ε2": 14}, "dip_in_reflectance": {"wavelength_nm": 520, "reflectance_percent": 39}, "interband_ε2": {"0.5 eV": 8.2, "0.75 eV": 9.7, "1 eV": 9.7, "1.25 eV": 9.0, "1.5 eV": 6.6, "2 eV": 14, "3 eV": 13, "5 eV": 5.9}, "colour_CIELAB": {"L*": 71, "a*": 4, "b*": -3, "C*": 5}, "sunlight_absorbed_by_an_opaque_piece_percent": 60, "daylight_through_a_10_nm_film_percent": 29, "width_of_hyperbolic_range_eV": 0.0, "absorption_of_a_small_sphere_in_water_um2_per_um3": {"400 to 700 nm": 11, "700 to 1350 nm": 4.3}, "mean_interband_ε2_from_800_to_2500_nm": 8.9}, "ground_state": {"method": "r²SCAN", "program": "dft", "energy_above_hull_meV_per_atom": 30, "magnetic_order": "none"}, "notes_on_the_results": {"notes": ["The free electrons' plasma energy is 1.85 eV (2.3 along a, 1.4 along b and 1.7 along c). The plasmon is given for light polarised along a, where the crystal conducts best. That polarisation's ε₁ first rises through zero at 0.46 eV, but with an ε₂ of 13 that is too damped to count as a plasmon. The lowest zero that is sharp, or has little loss, is the plasmon at 11.12 eV.", "Up to 8 eV, the mean ε₂ of the transitions between bands has local peaks of 10 at 0.9 eV and 18 at 2.2 eV. For light polarised along a, the ε₂ of the transitions between bands is already over 1 at 0.3 eV, the lowest energy that is looked at, so no onset is given. A clear window, in which it stays under 1 just above the plasmon, is looked for only where the plasmon lies under 5 eV.", "At 633 nm, by axis, ε is 21 + 18i along a, 10 + 13i along b and 7.0 + 8.7i along c. Depending on the polarisation, it reflects 49% along a, 42% along b and 34% along c, a contrast of 15 points.", "The absorption of a small sphere of it in water has no strong, clear peak between 0.5 and 5 eV, but rises to 85 μm² per μm³ by 5 eV. The sphere's plasmon needs ε₁ near −3.5 and a small ε₂.", "From 2.60 eV to 4.26 eV, ε₁ is negative for one polarisation and positive for another, and that is the widest of several such stretches. But to count as hyperbolic it has to be larger in size than ε₂ in both, and no such range is 0.05 eV wide. Within that stretch it comes nearest at 2.92 eV, where ε is −5.2 + 15i along a, 4.9 + 16i along b and 8.0 + 9.5i along c."]}, "run_times": {"this_property": ["r²SCAN single point with independent-particle optics (8 atoms, 240 k-points, 120-point k-mesh for the optics, 136 bands, k·p interpolation between the k-points): 2.1 min on 4 vCPUs (AMD EPYC)."]}}